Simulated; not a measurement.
{"material": "amorphous SiO₂/largely crystalline HfO₂ with an oxide layer of 50% In and 50% U", "family": "dipole layers between amorphous silica and largely crystalline hafnia", "design": {"dopant": "U", "codopant": "In", "share": 50}, "added_cations_1e14_per_cm2": {"In": 3.63, "U": 3.63}, "method": "Learned potentials made this structure. NEP89 quenched the two films, and PET-MAD relaxed them, and then, with every mass set to 25 u, melted the middle of the stack at 5000 K, held it at 3200 K for 4.5 ps, cooled it to 1400 K in 9 ps and then to 100 K, and relaxed it. r²SCAN at 500 eV (PAW, Γ point, dipole correction) then relaxed it for up to 12 steps, towards 0.12 eV/Å. Atoms tagged 0 stayed where the potentials put them, and those tagged 2 moved as one body. The undoped stacks' and crystalline oxides' values were calculated beforehand in the DFT code, with the same PAW files. A threshold shift is the vacuum step of a blank, which is the same stack with a layer of HfO₂, less this stack's.", "check_against_measurements": "This method missed its check: for six elements, differences between mean shifts were 0.32 V off, where 0.25 was allowed and predicting no change gives 0.44. That supports a large change's direction, and not its size. The other quantities are unchecked. No measured shift was compared for In. No measured shift was compared for U.", "limits": "There is no silicon channel, gate metal or fixed charge, and the layer was put at the interface by hand. The potentials have no explicit long-range electrostatics. PET-MAD's energies favour large dipoles more than r²SCAN's do, so it probably exaggerates differences between layers. The slab's free faces can set its gap. The melt's height is fixed by an assumed volume for each oxide, which the added thickness mostly repeats.", "note": "This is one small glass. Its step scatters from glass to glass by 0.6 to 1.2 V, depending on the layer, so only the mean of many is a prediction. A state's shares are as the DFT code divides it among the atoms, and another division would give other shares.", "zero_of_the_shifts": "The blank only adds HfO₂ to HfO₂, which should shift nothing, yet its vacuum step lies 0.26 ± 0.05 V from that of the stack with no layer, for an unknown cause. So the zero of these shifts is unsure by about that much, and those from the blank were mostly more negative than the measured ones. This layer's mean shift is negative from the blank and positive from the stack with no layer, so the calculation doesn't show which way it moves a threshold.", "threshold_shift_of_all_cells_V": {"mean": -0.14, "standard_error": 0.062, "cells": 125, "mean_from_the_stack_with_no_layer": 0.115}, "left_out_of_the_mean_because": "the gap was under 0.2 eV", "r2SCAN": {"vacuum_step_hafnia_less_silica_eV": -2.215, "slab_gap_eV": 0.015, "highest_filled_state_shares": {"O": 0.96, "Si": 0.04, "Hf": 0.0, "U": 0.0, "In": 0.0}, "lowest_empty_state_shares": {"O": 0.11, "Si": 0.0, "Hf": 0.01, "U": 0.88, "In": 0.0}, "threshold_shift_V": 0.57, "largest_force_left_eV_per_angstrom": 0.087, "dopants": {"In": {"effective_coordination_number": 5.18, "oxygen_bond_angstrom": 2.168, "share_of_its_oxygens_on_Si": 0.3, "share_of_its_oxygens_on_Hf": 0.75}, "U": {"effective_coordination_number": 5.15, "oxygen_bond_angstrom": 2.088, "share_of_its_oxygens_on_Si": 0.18, "share_of_its_oxygens_on_Hf": 0.77}}, "Si_O_Si_bridges": 42, "oxygens_on_one_Si": 12, "O_O_bonds": 0}, "structure_from_the_learned_potentials": {"cell_angstrom": [10.5, 10.5, 30.0], "elements": "O Si Si O O Si Si O O Si O O Si O O O O O Si O O O O O O O O O Si O O Si O O O Si Si O O O Si O O O Si O O Si O O Si Si Si O Si O O O O Si O O Si Si Si O Si Si O O O O O O Hf O Hf Hf O O O O Hf Hf O Hf O O O O O O Hf Hf O O Hf Hf O O Hf O O Hf Hf O O O O Hf Hf O O Hf O O Hf O O O O O Hf O O Hf O Hf O Hf O O O O Hf O O O Hf O O O O Hf U O O In O O In O In U O O O O O O O O O O U In O O U O", "tags": "01110100000101101000111101010101000000001111011110100011100101011101100111221122212122111222121122112212222111121121112212121211122222121122112111111111111111111111111111", "positions_angstrom": [[0.079, 10.281, 7.845], [4.874, 1.715, 14.781], [7.968, 6.302, 11.771], [0.989, 3.403, 9.964], [1.404, 2.57, 7.641], [5.343, 5.353, 10.988], [5.028, 10.358, 7.209], [2.867, 2.865, 5.531], [10.083, 4.404, 7.865], [9.795, 4.608, 6.253], [2.537, 8.238, 8.613], [8.573, 0.69, 15.212], [1.362, 2.436, 6.02], [8.497, 10.25, 12.551], [4.624, 1.473, 10.705], [9.0, 10.304, 5.686], [7.398, 5.978, 13.299], [5.268, 10.115, 8.788], [1.043, 3.939, 8.441], [8.203, 4.44, 5.902], [8.672, 9.451, 9.891], [1.102, 4.654, 12.573], [10.366, 9.562, 14.322], [1.013, 8.937, 10.416], [4.459, 1.349, 6.906], [1.885, 0.884, 10.434], [0.972, 0.906, 5.629], [6.338, 10.035, 11.108], [0.024, 10.211, 6.207], [1.214, 7.161, 12.9], [4.045, 9.175, 6.676], [4.455, 2.514, 11.927], [6.815, 3.069, 7.685], [0.403, 8.743, 5.686], [2.076, 5.134, 8.046], [9.358, 0.05, 8.897], [3.682, 5.298, 8.268], [0.218, 3.483, 5.492], [10.279, 6.094, 5.803], [7.656, 1.917, 5.566], [1.422, 3.123, 12.934], [7.646, 7.917, 11.779], [1.22, 2.561, 14.459], [0.384, 2.159, 12.124], [0.621, 7.326, 6.426], [4.261, 5.438, 9.784], [2.926, 2.812, 12.381], [4.977, 10.433, 10.333], [0.492, 3.304, 17.057], [2.228, 7.192, 6.216], [2.162, 9.918, 11.07], [4.264, 2.882, 6.377], [7.805, 0.562, 6.431], [8.265, 0.832, 7.976], [8.855, 9.967, 14.128], [5.233, 3.866, 11.584], [6.962, 5.607, 10.696], [6.435, 10.212, 6.427], [4.238, 3.925, 7.634], [0.669, 6.071, 11.882], [4.31, 6.599, 7.514], [1.167, 6.391, 10.33], [3.308, 7.849, 7.224], [0.639, 1.908, 10.542], [1.174, 7.704, 9.331], [9.851, 1.22, 9.913], [7.058, 3.302, 6.114], [7.828, 9.47, 11.291], [3.703, 9.515, 10.74], [5.545, 3.432, 5.497], [0.199, 7.421, 8.011], [9.924, 5.66, 15.712], [7.392, 9.204, 20.065], [5.707, 0.412, 15.247], [4.172, 3.838, 22.982], [0.29, 3.841, 24.456], [5.302, 9.023, 19.979], [1.792, 8.982, 17.346], [5.587, 5.593, 22.499], [3.058, 5.588, 22.694], [2.732, 0.337, 24.504], [9.203, 0.591, 20.821], [6.836, 2.088, 24.082], [0.693, 5.523, 20.401], [8.309, 5.589, 22.694], [6.836, 9.087, 24.082], [7.932, 7.603, 17.662], [2.393, 9.238, 15.463], [9.575, 3.911, 20.874], [7.981, 7.337, 24.506], [5.541, 3.841, 24.454], [5.585, 2.091, 22.496], [2.323, 2.562, 16.525], [1.587, 9.086, 24.083], [3.753, 2.322, 18.057], [7.722, 8.87, 14.707], [1.586, 5.587, 24.084], [4.173, 7.339, 22.983], [7.05, 5.5, 20.043], [9.54, 7.104, 20.716], [1.586, 2.088, 24.082], [0.291, 0.341, 24.455], [3.329, 1.406, 15.147], [9.424, 3.838, 22.982], [9.423, 7.34, 22.982], [0.29, 7.343, 24.458], [0.336, 2.092, 22.498], [5.184, 1.887, 13.229], [6.739, 2.621, 19.51], [4.639, 6.618, 16.889], [5.128, 5.671, 20.118], [3.059, 9.087, 22.694], [4.299, 3.929, 20.79], [8.158, 5.902, 16.643], [7.982, 0.337, 24.505], [1.114, 0.693, 16.751], [7.719, 0.797, 19.372], [5.909, 10.329, 18.45], [2.731, 7.335, 24.506], [3.058, 2.09, 22.693], [8.75, 10.098, 17.958], [8.308, 9.089, 22.694], [5.718, 3.039, 17.643], [2.732, 3.838, 24.507], [1.684, 7.225, 20.657], [9.422, 0.339, 22.981], [0.469, 9.321, 19.357], [8.229, 4.114, 19.387], [2.692, 7.169, 16.996], [4.172, 0.339, 22.981], [5.54, 0.343, 24.455], [0.337, 5.593, 22.5], [8.308, 2.09, 22.692], [5.54, 7.342, 24.457], [2.098, 9.179, 20.598], [0.337, 9.092, 22.498], [4.175, 0.105, 20.819], [6.441, 6.142, 15.76], [6.837, 5.587, 24.083], [5.587, 9.092, 22.499], [5.256, 7.366, 18.687], [1.716, 0.81, 20.334], [7.982, 3.837, 24.506], [0.179, 2.05, 20.421], [0.977, 5.534, 17.004], [4.984, 6.466, 12.119], [4.375, 7.425, 20.931], [3.351, 2.173, 20.183], [2.161, 9.912, 12.697], [1.868, 5.387, 18.68], [2.749, 8.063, 13.806], [0.203, 7.712, 17.471], [9.645, 1.572, 16.82], [5.942, 7.356, 13.807], [5.554, 8.474, 16.311], [4.866, 8.838, 13.467], [9.702, 5.466, 18.583], [3.111, 9.167, 18.883], [1.532, 3.57, 20.379], [9.528, 6.001, 11.689], [4.978, 4.904, 18.091], [9.306, 2.186, 18.845], [5.285, 2.965, 15.72], [2.6, 4.511, 16.182], [6.841, 9.941, 16.55], [1.455, 0.36, 14.449], [4.152, 6.728, 14.784], [7.264, 1.492, 17.263], [9.219, 8.292, 19.119], [7.575, 4.188, 17.422]]}, "structure_after_r2SCAN": {"cell_angstrom": [10.5, 10.5, 30.0], "elements": "O Si Si O O Si Si O O Si O O Si O O O O O Si O O O O O O O O O Si O O Si O O O Si Si O O O Si O O O Si O O Si O O Si Si Si O Si O O O O Si O O Si Si Si O Si Si O O O O O O Hf O Hf Hf O O O O Hf Hf O Hf O O O O O O Hf Hf O O Hf Hf O O Hf O O Hf Hf O O O O Hf Hf O O Hf O O Hf O O O O O Hf O O Hf O Hf O Hf O O O O Hf O O O Hf O O O O Hf U O O In O O In O In U O O O O O O O O O O U In O O U O", "tags": "01110100000101101000111101010101000000001111011110100011100101011101100111221122212122111222121122112212222111121121112212121211122222121122112111111111111111111111111111", "positions_angstrom": [[0.079, 10.281, 7.845], [4.707, 1.782, 14.697], [7.878, 6.374, 11.741], [0.954, 3.428, 9.965], [1.404, 2.57, 7.641], [5.306, 5.368, 10.966], [5.028, 10.358, 7.209], [2.867, 2.865, 5.531], [10.083, 4.404, 7.865], [9.795, 4.608, 6.253], [2.537, 8.238, 8.613], [8.386, 0.798, 15.1], [1.362, 2.436, 6.02], [8.474, 10.277, 12.491], [4.542, 1.546, 10.62], [9.0, 10.304, 5.686], [7.32, 6.051, 13.268], [5.268, 10.115, 8.788], [1.043, 3.939, 8.441], [8.203, 4.44, 5.902], [8.636, 9.454, 9.872], [0.978, 4.725, 12.519], [10.237, 9.649, 14.373], [0.979, 8.985, 10.364], [4.459, 1.349, 6.906], [1.862, 0.936, 10.38], [0.972, 0.906, 5.629], [6.298, 10.156, 11.102], [0.024, 10.211, 6.207], [1.051, 7.241, 12.894], [4.045, 9.175, 6.676], [4.37, 2.564, 11.859], [6.815, 3.069, 7.685], [0.403, 8.743, 5.686], [2.076, 5.134, 8.046], [9.358, 0.05, 8.897], [3.682, 5.298, 8.268], [0.218, 3.483, 5.492], [10.279, 6.094, 5.803], [7.656, 1.917, 5.566], [1.344, 3.212, 12.87], [7.509, 7.975, 11.73], [1.103, 2.696, 14.405], [0.348, 2.17, 12.103], [0.621, 7.326, 6.426], [4.212, 5.444, 9.79], [2.851, 2.919, 12.32], [4.936, 10.499, 10.305], [0.297, 3.451, 16.961], [2.228, 7.192, 6.216], [2.118, 9.973, 11.012], [4.264, 2.882, 6.377], [7.805, 0.562, 6.431], [8.265, 0.832, 7.976], [8.731, 10.046, 14.083], [5.204, 3.898, 11.594], [6.903, 5.645, 10.664], [6.435, 10.212, 6.427], [4.238, 3.925, 7.634], [0.565, 6.15, 11.849], [4.31, 6.599, 7.514], [1.144, 6.438, 10.331], [3.308, 7.849, 7.224], [0.603, 1.934, 10.516], [1.164, 7.729, 9.314], [9.819, 1.224, 9.916], [7.058, 3.302, 6.114], [7.76, 9.519, 11.246], [3.669, 9.576, 10.737], [5.545, 3.432, 5.497], [0.199, 7.421, 8.011], [9.723, 5.755, 15.6], [7.107, 9.357, 19.924], [5.52, 0.484, 15.197], [3.873, 3.998, 22.854], [-0.009, 4.001, 24.329], [5.019, 9.168, 19.839], [1.534, 9.135, 17.224], [5.288, 5.753, 22.372], [2.759, 5.748, 22.566], [2.433, 0.497, 24.377], [8.935, 0.754, 20.696], [6.537, 2.247, 23.955], [0.405, 5.66, 20.3], [8.01, 5.749, 22.567], [6.538, 9.247, 23.955], [7.652, 7.729, 17.498], [2.262, 9.393, 15.392], [9.298, 4.078, 20.745], [7.682, 7.497, 24.378], [5.242, 4.001, 24.327], [5.286, 2.251, 22.369], [2.126, 2.658, 16.412], [1.288, 9.246, 23.956], [3.54, 2.438, 17.941], [7.586, 8.95, 14.637], [1.288, 5.747, 23.957], [3.874, 7.498, 22.856], [6.77, 5.631, 19.909], [9.256, 7.243, 20.58], [1.287, 2.247, 23.955], [-0.008, 0.501, 24.328], [3.161, 1.495, 15.064], [9.125, 3.998, 22.855], [9.124, 7.5, 22.855], [-0.009, 7.503, 24.331], [0.037, 2.252, 22.371], [5.05, 1.873, 13.149], [6.48, 2.741, 19.398], [4.361, 6.677, 16.776], [4.85, 5.816, 19.993], [2.76, 9.247, 22.567], [4.016, 4.089, 20.657], [7.954, 6.01, 16.528], [7.683, 0.497, 24.377], [0.902, 0.837, 16.673], [7.473, 0.932, 19.242], [5.66, 10.435, 18.267], [2.432, 7.495, 24.379], [2.759, 2.25, 22.566], [8.558, 10.209, 17.856], [8.009, 9.249, 22.567], [5.5, 3.138, 17.524], [2.434, 3.997, 24.38], [1.392, 7.366, 20.535], [9.123, 0.499, 22.854], [0.207, 9.474, 19.246], [7.952, 4.248, 19.27], [2.414, 7.283, 16.847], [3.873, 0.499, 22.854], [5.241, 0.502, 24.327], [0.039, 5.753, 22.372], [8.01, 2.249, 22.565], [5.241, 7.501, 24.33], [1.822, 9.312, 20.489], [0.038, 9.251, 22.371], [3.914, 0.25, 20.676], [6.205, 6.191, 15.643], [6.538, 5.747, 23.956], [5.288, 9.251, 22.372], [4.946, 7.482, 18.543], [1.451, 0.96, 20.211], [7.684, 3.997, 24.379], [-0.077, 2.201, 20.302], [0.764, 5.643, 16.892], [4.915, 6.49, 12.088], [4.092, 7.588, 20.794], [3.103, 2.312, 20.068], [2.042, 9.979, 12.639], [1.615, 5.54, 18.586], [2.588, 8.175, 13.763], [-0.056, 7.85, 17.36], [9.403, 1.718, 16.701], [5.783, 7.382, 13.781], [5.327, 8.51, 16.135], [4.772, 8.884, 13.362], [9.417, 5.612, 18.421], [2.837, 9.293, 18.763], [1.266, 3.725, 20.28], [9.437, 6.102, 11.62], [4.737, 4.999, 17.97], [9.064, 2.34, 18.721], [5.115, 3.06, 15.595], [2.419, 4.637, 16.122], [6.644, 9.952, 16.45], [1.299, 0.482, 14.335], [3.932, 6.784, 14.67], [7.089, 1.599, 17.166], [8.972, 8.429, 18.977], [7.327, 4.314, 17.3]]}, "run_times": ["melt and quench of 2 cells with the learned potential PET-MAD, 64 runs (170 atoms): 2,720 to 5,560 s each on 4 vCPUs (AMD EPYC, Intel Xeon).", "r²SCAN relaxation, 128 runs (170 atoms): 458 to 3,159 s each on 16 vCPUs (AMD EPYC, Intel Xeon).", "HSE06 single point, 4 runs (170 atoms): 828 to 1,350 s each on 16 vCPUs (AMD EPYC, Intel Xeon)."]}